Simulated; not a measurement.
{"step": "CH3* → CH2* + H*", "covered_by": "CH3*, 8 in the cell, or 7.9 a nm²", "face": "Rh(111)", "about": "Part of a network of reactions for the thermal atomic layer deposition of Rh on itself. The slab was cut from the crystal at rev-vdW-DF2's lattice (a = 3.811 Å), and is 6.6 Å thick, with its lowest 50% of atoms held. In rev-vdW-DF2's tests of this slab with Cl, CO and an adatom, a finer k-mesh than the energies' moved an energy of adsorption by up to 0.01 eV (0.6%), a wider cell (where the site was the same) by 0.04 eV (2.1%), and more held layers by 0.06 eV (3.0%), where the percentages are of those energies' mean size. The clean slab has no moment in rev-vdW-DF2, but r²SCAN+rVV10 has a magnetic state that is 3 meV an atom lower, which isn't used.", "method": "Plane-wave PAW DFT in our DFT code. rev-vdW-DF2 made the structures and vibrations, from starts that learned potentials proposed, and r²SCAN+rVV10, optB88-vdW and RPBE are single points on those structures. optB88-vdW is close kin to rev-vdW-DF2, so their agreement shows little. RPBE has no dispersion, so it binds large fragments too weakly, to the slab and to each other. A star marks what is adsorbed. Energies are electronic, with no zero-point energy unless they say so. PET-MAD ran with D3 dispersion. The slab is Rh64, with its lowest 32 atoms held, in a cell of 1.01 nm² by 22.5 Å, with a dipole correction. Its k-mesh is 2×2 shifted for structures and 3×3 shifted for energies, which are extrapolated from a Gaussian smearing of 0.2 eV. Each energy had a search for lower electronic states. rev-vdW-DF2's also tested for a magnet, and the other methods have spin only where it found one. In a bond or a structure the slab's atoms are marked (s) and the layer's (l), and z is from the slab's highest atom under the layer alone. Atoms count as bonded within 1.22 times the sum of their covalent radii plus 0.1 Å, and hollows of different stacking aren't told apart. Wavenumbers are with the slab held still, so by the reduced mass the stretch of a bond to one of its atoms is too low, by up to about half where that atom is much the lighter. The layer is held still too, so the stretch of a heavy atom's bond to one of its light atoms can be several times too low. The layer's copies are spectators, and whatever the equation names is added to them. Every structure has that same count, which stay whole on the slab but are arranged anew, and its energy is taken against the layer alone, as its own search arranged it, which needn't be the lowest way. What is added can squeeze the spectators into the rest of a small cell, which can cost more than on a wide face at this coverage. Only a metal atom that is added, bare or in a complex, may bond to spectators, and not if one of its ligands is their like. Any other bond to one counts as another species, and so as another step. Whether such a layer would form, or last at a process's temperature, isn't tested here. Each reactant and product is at its lowest found, in a cell of its own with the whole layer.", "the_layer_alone_in_rev-vdW-DF2": {"copies_by_their_bonds": {"C to 1 Rh": 4, "C to 3 Rh": 4}}, "search": "The learned potential PET-MAD began 18 scans and 40 guesses with the bonds half made, tried tops in 64 further arrangements of the spectators, and refined the lowest. DFT tried 3 of its lowest paths, and a lower one may exist. Moves between sites, of the spectators too, are taken to be faster than the step.", "known_errors": ["Against 15 barriers of small molecules on Ru, Rh, Ir and NiAl, derived from measurements (three are those of functionals that match molecular beams, one of them RPBE), the mean absolute error was 0.41 eV (46% of the mean size) in rev-vdW-DF2, 0.50 (55%) in r²SCAN+rVV10, 0.35 (39%) in optB88-vdW and 0.16 (18%) in RPBE. On average rev-vdW-DF2 put the 7 from the gas 0.56 eV (77%) too low, the 5 splittings on the surface 0.29 eV (31%) too low and the 3 recombinations 0.28 eV (22%) too high. In rev-vdW-DF2, 29 differences between them of over 0.2 eV (0.87 on average) were 58% off, and 86% had the right sign. So rev-vdW-DF2 missed our pass mark (0.2 eV and 25%, with differences under 50% off and 85% right in sign). RPBE met it. Trends between faces are barely tested. No measured case had a halogen, a precursor or a large ligand, or was on Mo or a silicide.", "That check is of clean faces. Among spectators only two values were checked, water's binding among O on Ru and CO's barrier to burning among O on Rh (with 0.44 of a layer, against the measured 0.5), and the mean absolute error was 0.18 eV (20% of the mean size) in rev-vdW-DF2, 0.33 (37%) in r²SCAN+rVV10, 0.18 (21%) in optB88-vdW and 0.27 (30%) in RPBE. These are too few for a pass.", "A lower arrangement may exist. A fragment that is no step's reactant has seldom had such a start.", "Of 161 random states and tops on covered faces, a search twice as long from another seed found one lower by over 0.1 eV for 29 (18%), by 1.12 eV at most, and only a higher one for 25. It found one for 1 of the 2 that had none.", "In 14 random cases with no spin in the narrower cells, VASP's r²SCAN+rVV10 gave the saddles' heights over their two ends within 0.008 eV of this program's on average (1.0% of their mean size), and 0.04 eV at worst."], "outcome": "The top is a saddle that was converged on DFT's forces, with a negative curvature along its mode. DFT relaxations from its two sides gave the structures before and after it. Those could stop at 0.05 eV/Å, so either may be a shelf and no true minimum.", "top_above_the_reactants_eV": {"covered": {"rev-vdW-DF2": 0.44, "r²SCAN+rVV10": 0.43, "optB88-vdW": 0.53, "RPBE": 0.49, "range": "0.10 eV, 21% of their mean size (0.10 eV without RPBE)"}, "clean": {"rev-vdW-DF2": 0.41, "r²SCAN+rVV10": 0.41, "optB88-vdW": 0.46, "RPBE": 0.44}}, "top_above_the_products_eV": {"covered": {"rev-vdW-DF2": 0.26, "r²SCAN+rVV10": 0.3, "optB88-vdW": 0.25, "RPBE": 0.28, "range": "0.05 eV, 18% of their mean size (0.05 eV without RPBE)"}, "clean": {"rev-vdW-DF2": 0.59, "r²SCAN+rVV10": 0.64, "optB88-vdW": 0.58, "RPBE": 0.58}}, "reaction_energy_eV": {"covered": {"rev-vdW-DF2": 0.18, "r²SCAN+rVV10": 0.13, "optB88-vdW": 0.28, "RPBE": 0.21, "range": "0.15 eV, 75% of their mean size (0.15 eV without RPBE)", "signs": "agree"}, "clean": {"rev-vdW-DF2": -0.18, "r²SCAN+rVV10": -0.23, "optB88-vdW": -0.12, "RPBE": -0.14}}, "rise_of_the_top_from_the_clean_face_eV": {"rev-vdW-DF2": 0.98, "r²SCAN+rVV10": 1.09, "optB88-vdW": 0.75, "RPBE": 1.05, "range": "0.34 eV, 35% of their mean size (0.34 eV without RPBE)", "signs": "agree"}, "rates": {"about": "By transition-state theory, at kT/h over the highest in free energy of the top and the two sides, with no tunnelling, diffusion or count of equivalent paths. Where two fragments meet, a constant is per site, and is to be multiplied by both coverages. The adsorbate's atoms vibrate harmonically on a rigid slab, with imaginary modes and those under 50 cm⁻¹ raised to that, which understates the entropy of what is loosely bound. They leave out the layer's own vibrations and the entropy of its arrangements.", "°C": [200, 300, 400], "forward": {"rev-vdW-DF2_zero_point_change_to_the_top_eV": -0.13, "rev-vdW-DF2_prefactor_over_the_top_at_300_°C_per_s": "5.4e+12", "log10_rate_constant_per_s": {"rev-vdW-DF2": [9.4, 10.0, 10.5], "r²SCAN+rVV10": [9.5, 10.1, 10.5], "optB88-vdW": [8.4, 9.2, 9.8], "RPBE": [8.8, 9.6, 10.1], "range": [1.1, 0.9, 0.7], "range_without_RPBE": [1.1, 0.9, 0.7]}}, "backward": {"rev-vdW-DF2_zero_point_change_to_the_top_eV": 0.04, "rev-vdW-DF2_prefactor_over_the_top_at_300_°C_per_s": "1.4e+13", "log10_rate_constant_per_s": {"rev-vdW-DF2": [9.9, 10.5, 10.9], "r²SCAN+rVV10": [9.4, 10.1, 10.6], "optB88-vdW": [10.0, 10.6, 11.0], "RPBE": [9.7, 10.3, 10.8], "range": [0.6, 0.5, 0.4], "range_without_RPBE": [0.6, 0.5, 0.4]}}}, "in_rev-vdW-DF2": {"apart": {"CH3*": "C to 1 Rh", "CH2*": "C to 3 Rh; H to 1 Rh", "H*": "H to 3 Rh"}, "along_the_path": {"before": {"eV_against_the_top_on_the_structures_mesh": -0.33, "parting_C1–H4_Å": 1.16, "bonded": "C to 2 Rh; H to 1 Rh"}, "top": {"eV_against_the_top_on_the_structures_mesh": 0.0, "parting_C1–H4_Å": 1.68, "bonded": "C to 2 Rh; H to 1 Rh"}, "after": {"eV_against_the_top_on_the_structures_mesh": -0.44, "parting_C1–H4_Å": 2.69, "bonded": "C to 2 Rh; H to 3 Rh"}}, "at_the_top": {"bonds_to_the_slab_Å": {"C1–Rh(s)": [2.05, 2.06], "H4–Rh(s)": [1.58]}, "own_bonds_Å": {"C1–H2": 1.1, "C1–H3": 1.1}, "bader_charge_e": -0.16, "bader_charges_e": {"C1": -0.22, "H2": 0.01, "H3": 0.03, "H4": 0.02}, "work_function_eV": {"the_layer_alone": 4.34, "with_it": 4.43}, "wavenumbers_cm-1": "634i 217 378 416 583 652 863 1014 1349 2051 2924 2983", "to_the_nearest_spectators_Å": ["H4–H(l) 2.02", "H2–H(l) 2.14", "H2–H(l) 2.15"], "structure_Å": "C1 0.00 0.00 1.59; H2 -0.03 0.95 2.16; H3 -0.04 -0.83 2.31; H4 1.67 0.01 1.49; Rh(s) 1.26 -0.16 -0.02; Rh(s) -1.46 -0.14 0.14; H(l) 3.36 -0.32 2.57; H(l) 1.33 2.59 2.36; H(l) -0.61 3.02 2.15"}}, "run_times": ["a search for a fragment's layers with the learned potential PET-MAD (120 atoms): 3,478 s on 16 vCPUs (AMD EPYC).", "anneals by molecular dynamics, and relaxations with a learned potential, and not DFT (96 atoms): 101 s on one shared H100.", "relaxations with a learned potential, and not DFT (96 atoms): 2 s on one shared H100.", "rev-vdW-DF2 relaxation of a slab in our DFT code, 5 runs (96 atoms): 35 to 321 s each on 16 vCPUs (AMD EPYC, Intel Xeon).", "rev-vdW-DF2 single point on a slab in our DFT code, with a search for lower electronic states, 3 runs (96 to 100 atoms): 74 to 712 s each on 16 vCPUs (AMD EPYC, Intel Xeon).", "a search for a fragment's poses with the learned potential PET-MAD (68 atoms): 104 s on 16 vCPUs (AMD EPYC).", "a search for a step's saddles with the learned potential PET-MAD, 2 runs (68 to 100 atoms): 450 to 881 s each on 16 vCPUs (AMD EPYC).", "a search for a fragment's poses among spectators with the learned potential PET-MAD (100 atoms): 653 s on 16 vCPUs (Intel Xeon).", "rev-vdW-DF2 search for a saddle and its ends in our DFT code, with the learned potential PET-MAD choosing the steps (100 atoms): 504 s on 16 vCPUs (AMD EPYC).", "r²SCAN+rVV10 single point on a slab in our DFT code, with a search for lower electronic states, 2 runs (96 to 100 atoms): 121 to 245 s each on 16 vCPUs (AMD EPYC).", "optB88-vdW single point on a slab in our DFT code, with a search for lower electronic states, 2 runs (96 to 100 atoms): 48 to 52 s each on 16 vCPUs (AMD EPYC).", "RPBE single point on a slab in our DFT code, with a search for lower electronic states, 2 runs (96 to 100 atoms): 35 to 80 s each on 16 vCPUs (AMD EPYC, Intel Xeon).", "rev-vdW-DF2 force constants of an adsorbate by finite differences in our DFT code (100 atoms): 801 s on 16 vCPUs (Intel Xeon)."]}